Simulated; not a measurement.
{"formula": "MnPtSbO6", "space_group": "C2/c", "property": "magnetic ground state among collinear orders", "method": {"name": "r²SCAN+U (U = 1.7 eV on Mn)", "program": "dft", "known_error": "On oxides and halides with a U in our tests, it told rightly whether a magnet has a net moment or is an antiferromagnet in 158 of 184, missed measured ordered moments by 0.3 μB on average, and gave an order to 10 of 11 that really have none. Its competing phases and elements may have used any of our builds. Put on one zero, their energies agreed within 0.13 meV per atom in nine of ten, but about one magnetic run in fifty ended in another state."}, "notes": ["The moments are spins alone, and a site's is that within a sphere whose radius is about 0.4 of its atom's shortest bond.", "The values with spin–orbit coupling rest on a further run, with no atom moved and the spins started along c. All the others leave it out.", "In our tests on oxides, the gap in r²SCAN with a U missed measured ones by 0.5 eV on average, and was about as often too wide as too narrow.", "With a U, an order of the d orbitals can distort a crystal far more than it really does."], "caution": "Some of these results are doubtful; see the notes after them.", "structure": {"cell": {"a": 5.242, "b": 8.72, "c": 8.745, "beta": 93.46}, "sites": [["Mn", "4a", 0, 0, 0], ["Pt", "4e", 0, 0.3287, 0.25], ["Sb", "4e", 0, 0.6634, 0.25], ["O", "8f", 0.1462, 0.4972, 0.1301], ["O", "8f", 0.1621, 0.1733, 0.6288], ["O", "8f", 0.1649, 0.1652, 0.1247]], "relaxed_in": "r²SCAN+U (U = 1.7 eV on Mn)", "starting_structure": "a calculated one from the Alexandria database"}, "values": {"magnetic_order": "ferromagnetic", "kind_of_order_is_decided_in_this_method": true, "net_moment_μB_per_formula_unit": 4.0, "magnetisation_T": 0.47, "site_moments_μB": {"Mn": 3.52}, "with_spin_orbit": {"sizes_of_spin_moments_μB": {"Mn": 3.52}, "net_spin_moment_μB_per_formula_unit": 4.01}, "without_it_on_the_same_k_points": {"sizes_of_spin_moments_μB": {"Mn": 3.52}, "net_spin_moment_μB_per_formula_unit": 4.0}, "list_of_orders_from_another_structure_or_filling": [{"order": "parallel spins", "energy_meV_per_magnetic_atom": 0}, {"order": "spins opposed in none of the Mn–Mn pairs at 4.39 Å and 1/3 at 5.15 Å", "energy_meV_per_magnetic_atom": 28}, {"order": "spins opposed in all of the Mn–Mn pairs at 4.39 Å and 2/3 at 5.15 Å", "energy_meV_per_magnetic_atom": 51}, {"order": "spins opposed in half of the Mn–Mn pairs at 4.39 Å and none at 5.15 Å", "energy_meV_per_magnetic_atom": 52}]}, "ground_state": {"method": "r²SCAN+U", "program": "dft", "energy_above_hull_meV_per_atom": 86}, "notes_on_the_results": {"notes": ["By their coarse meshes of k-points, the list's energies can be several meV off.", "The runs in the list of orders had another structure, spin state or filling of the orbitals than the ground state, so their energies don't measure the coupling of its spins.", "The crystal's relaxation began in space group P-31c with 18 atoms in the primitive cell, and didn't keep that symmetry.", "Another structure of this formula, one built by analogy with a form of PtCrSbO₆, in space group Pc, lies 69 meV per atom below the crystal.", "This is the lowest state found from 17 collinear starts. The list's distances and energies, per Mn, are from rougher runs with fewer k-points, on the structure to which parallel spins first relaxed. With the two compared states relaxed and with the full k-points, the best other state (spins opposed in all of the pairs at 4.39 Å and 2/3 at 5.15 Å) lies 11.2 meV per Mn higher. The list leaves out further states, from +52 up.", "Parallel spins gain 104 meV per Mn on leaving the crystal's symmetry, under which the electrons share a degenerate level's orbitals equally. That comes from filling some of those orbitals rather than others, together with the distortion, and mostly from the filling if the atoms hardly move.", "The electrons with a U may settle in several states, and this is the lowest that a search found in this cell. The orbitals with a U have less symmetry than the starting structure, and the atoms were free to follow."]}}